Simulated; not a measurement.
{"film": "amorphous In–Ga–Zn oxide (In:Ga:Zn = 3:1:1)", "defect": "one added H", "method": "Plane-wave PAW DFT in VASP 6.6.1, with the potentials In_d, Ga_d_GW, Zn, O and H, at 450 eV, in a periodic amorphous cell of about 72 metal atoms, made self-consistent at the one k-point (¼, ¼, ¼). Each run begins with a rough one in PBEsol, which in a charged cell gives a BRMIX warning, as it starts from neutral atoms. Every run is a single point at a structure that r²SCAN relaxed in our DFT code, in a cell that a learned potential had quenched. A defect's structure is a minimum from a search about one site. It needn't be the lowest there, nor its charge the stable one. The cell has one defect for about 100 O, and a uniform background cancels any charge. Its O are matched to the perfect film's by the least movement, which also names any vacant site, and a distance from the defect is from the nearest of that site and its H. The O K edge is the absorption of X-rays by one O's 1s electron, in the dipole approximation, as the mean of three polarisations. The cell is made self-consistent, without spin, with a whole 1s electron or half of one taken from that O and from the cell, in the meta-GGA r²SCAN or LAK. With that density held, the empty levels are found at four special k-points. A line's energy is its level, plus the cost in total energy of the whole hole in the same functional, plus one constant for each method, which puts crystalline ZnO's highest peak at 537.6 eV, the median of seven published spectra, which span 1.1 eV. Lines are Gaussians, 1 eV wide at half height, and there are no vibrations or excitations of a second electron. Everything is for 528 to 548 eV. The edge is where the cross-section first reaches 0.25 Mb, the mean energy is weighted by it, and a peak is a maximum that stands out by 3% of the highest. An initial-state shift is the depth of r²SCAN's 1s level with no hole, less the mean in the perfect cell. For that, the levels of the half of the atoms that lie furthest from the defect are aligned with the perfect cell's. The O is the hydroxyl's, or at a vacancy the one within 4 Å whose level the vacancy changes most, up or down. It's compared with the O at the same site of the perfect film. A film's spectrum would be the mean over all its O. The initial-state shifts aren't corrected for the charged defect's periodic images or background. In, Ga and Zn count as bonded to O within 2.65, 2.35 and 2.5 Å, and to H within 2.45, 2.2 and 2.25, and H to O within 1.3.", "film's_making": "The film is modelled by 8 cubic, periodic and stoichiometric cells of 168 atoms, with no surface and no hydrogen of their own. A learned potential cooled each from a melt, at 10 K/ps from 1,900 to 700 K, at no pressure. r²SCAN relaxed the cells to zero pressure, though a cube keeps a shear stress of about 1 GPa, and aged them: it put a vacancy (neutral, and +2) or a proton at each O, or a hydride beside each metal atom, relaxed, undid that and relaxed again, and kept any form that was over 0.04 eV lower with no O–O or metal–metal bond. A wider search can still find lower ones. A sputtered or ALD film isn't made so, and its structure may differ.", "known_errors": "At three sites in r²SCAN with a whole hole, a 3×3×3 mesh in place of the four k-points changed the cross-section by 1% on average, and moved the edge and peaks by at most 0.1 eV, though a faint peak can come or go. No larger cell was tried, and no second code has repeated a spectrum.", "lab_check": "Six measured peaks of crystalline β-Ga₂O₃, In₂O₃ and Mg(OH)₂ were compared with our nearest ones. On the scale that we had fixed beforehand, from the highest peaks of ZnO and MgO, r²SCAN's with a whole hole were 1.0 eV off on average, or 30% of the peaks' spacing, which misses our bar of 15%. That matched different peaks of MgO, so after seeing the spectra we set the scale here on ZnO alone. On it the miss is 0.5 eV (15%) with a whole hole in either functional, which is no fresh test. Half a hole does as well on the oxides, but gives no separate first peak in the hydroxide. The heights weren't checked, and we found no measured spectrum of a film like these or of a defect.", "series": "O K edges: added H atoms in amorphous In–Ga–Zn oxide (In:Ga:Zn = 3:1:1)", "cell": {"name": "cell 6, site 152", "atoms_with_no_defect": "In42 Ga14 Zn14 O98", "side_Å": 13.04, "film's_density_g/cm³": 6.27}, "charge": "+1", "hydrogen_is": "a hydroxyl", "atoms_within_4_Å_of_the_defect_or_described_below,_by_their_numbers_in_this_cell,_xyz_in_Å": "H 168: 0.00 0.00 0.00; O 152: -0.57 -0.02 -0.80; O 80: 0.35 0.12 1.78; Zn 65: -1.93 1.34 -0.06; Zn 68: -1.16 -1.89 -0.85; O 139: -0.30 2.53 -0.19; In 25: 0.16 1.49 -2.25; In 9: 0.64 2.20 1.76; O 136: -1.31 -2.39 1.01; O 165: 2.16 0.78 -1.85; Ga 43: 1.51 -1.21 2.29; O 89: -2.75 0.47 1.48; In 37: -1.50 -0.85 2.66; O 98: 1.75 -2.62 1.07; Ga 47: 3.20 1.64 -0.53; O 104: 2.53 2.53 0.89; O 133: -0.12 -3.13 -1.96; O 92: -2.87 -1.70 -1.66; O 150: -1.50 1.01 -3.43; O 99: 0.18 -2.12 3.37", "O": "atom 152", "is": "a hydroxyl's O", "neighbours_(and_how_many_O_each_metal_has)": "Zn at 1.96 Å (4 O), Zn at 2.06 Å (4 O), In at 2.22 Å (6 O); H at 0.984 Å", "from_the_defect_Å": 0.98, "in_the_perfect_film": "Zn at 1.94 Å (4 O), Zn at 1.96 Å (4 O), In at 2.09 Å (6 O), In at 2.29 Å (5 O)", "moved_from_there_Å": 0.93, "initial-state_shift_in_r²SCAN_eV": 0.8, "of_which_the_change_from_the_perfect_film_eV": 0.82, "absorption_in_the_perfect_film": {"cross-section_in_Mb_at_every_0.5_eV_from_528_eV": {"r²SCAN, whole hole": "0.00 0.00 0.00 0.00 0.00 0.01 0.05 0.16 0.33 0.52 0.72 0.87 1.01 1.05 0.95 0.80 0.65 0.57 0.61 0.71 0.74 0.67 0.60 0.59 0.56 0.47 0.39 0.38 0.43 0.45 0.41 0.39 0.39 0.42 0.45 0.44 0.39 0.36 0.37 0.38 0.38", "r²SCAN, half a hole": "0.00 0.00 0.00 0.00 0.01 0.05 0.12 0.21 0.33 0.52 0.69 0.80 0.96 1.08 1.05 0.93 0.76 0.70 0.79 0.87 0.85 0.82 0.81 0.78 0.68 0.55 0.51 0.53 0.54 0.50 0.47 0.45 0.48 0.54 0.54 0.48 0.43 0.43 0.43 0.42 0.40", "LAK, whole hole": "0.00 0.00 0.00 0.00 0.00 0.01 0.06 0.18 0.35 0.55 0.77 0.94 1.04 1.01 0.89 0.74 0.58 0.53 0.60 0.69 0.70 0.62 0.55 0.54 0.52 0.45 0.37 0.37 0.41 0.44 0.40 0.38 0.38 0.42 0.44 0.42 0.38 0.35 0.36 0.37 0.38"}, "peaks_in_eV_(and_Mb)": {"r²SCAN, whole hole": "534.3 (1.05), 537.9 (0.74), 542.4 (0.45), 545.0 (0.45)", "r²SCAN, half a hole": "534.6 (1.09), 537.6 (0.87), 544.7 (0.55)", "LAK, whole hole": "534.1 (1.05), 537.8 (0.71), 542.4 (0.44), 545.0 (0.44)"}, "edge_eV": {"r²SCAN, whole hole": 531.79, "r²SCAN, half a hole": 531.68, "LAK, whole hole": 531.71}, "mean_energy_eV": {"r²SCAN, whole hole": 538.63, "r²SCAN, half a hole": 538.81, "LAK, whole hole": 538.55}}, "absorption_with_the_defect": {"cross-section_in_Mb_at_every_0.5_eV_from_528_eV": {"r²SCAN, whole hole": "0.00 0.00 0.00 0.00 0.00 0.00 0.00 0.00 0.01 0.03 0.09 0.17 0.29 0.47 0.66 0.88 1.05 1.06 0.99 1.04 1.42 1.58 1.22 0.94 0.77 0.64 0.62 0.60 0.53 0.47 0.46 0.43 0.40 0.36 0.35 0.36 0.39 0.44 0.46 0.40 0.35", "r²SCAN, half a hole": "0.00 0.00 0.00 0.00 0.00 0.00 0.00 0.01 0.03 0.07 0.12 0.18 0.27 0.37 0.47 0.59 0.71 0.82 0.86 0.84 0.89 1.10 1.40 1.53 1.30 1.09 1.00 0.94 0.85 0.76 0.65 0.55 0.49 0.45 0.44 0.45 0.52 0.59 0.55 0.47 0.44", "LAK, whole hole": "0.00 0.00 0.00 0.00 0.00 0.00 0.00 0.00 0.01 0.03 0.09 0.17 0.30 0.50 0.71 0.91 1.05 1.03 0.96 1.03 1.38 1.51 1.14 0.87 0.74 0.61 0.58 0.57 0.52 0.47 0.47 0.46 0.41 0.36 0.35 0.36 0.38 0.42 0.46 0.40 0.35"}, "peaks_in_eV_(and_Mb)": {"r²SCAN, whole hole": "536.2 (1.07), 538.3 (1.60), 546.9 (0.46)", "r²SCAN, half a hole": "539.4 (1.54), 546.5 (0.59)", "LAK, whole hole": "536.1 (1.06), 538.3 (1.54), 546.9 (0.46)"}, "edge_eV": {"r²SCAN, whole hole": 533.85, "r²SCAN, half a hole": 533.88, "LAK, whole hole": 533.83}, "mean_energy_eV": {"r²SCAN, whole hole": 539.64, "r²SCAN, half a hole": 540.37, "LAK, whole hole": 539.62}}, "change_from_the_perfect_film_eV": {"edge": {"r²SCAN, whole hole": 2.07, "r²SCAN, half a hole": 2.2, "LAK, whole hole": 2.11}, "mean energy": {"r²SCAN, whole hole": 1.0, "r²SCAN, half a hole": 1.56, "LAK, whole hole": 1.06}}, "run_times": ["r²SCAN ground state, with core levels and field gradients, in VASP, 2 runs (168 to 169 atoms): 889 to 943 s each on 16 vCPUs (AMD EPYC, Intel Xeon).", "r²SCAN single point with a core hole, and its absorption at that density, in VASP, 2 runs (168 to 169 atoms): 1,587 to 2,448 s each on 16 vCPUs (AMD EPYC, Intel Xeon).", "r²SCAN single point with half a core hole, and its absorption at that density, in VASP, 2 runs (168 to 169 atoms): 2,877 to 2,937 s each on 16 vCPUs (AMD EPYC, Intel Xeon).", "LAK single point with a core hole, and its absorption at that density, in VASP, 2 runs (168 to 169 atoms): 2,948 to 3,312 s each on 16 vCPUs (AMD EPYC).", "LAK ground state, with core levels and field gradients, in VASP, 2 runs (168 to 169 atoms): 1,070 to 1,139 s each on 16 vCPUs (AMD EPYC)."]}